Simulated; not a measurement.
{"formula": "YSc2Zn2", "space_group": "Cmcm", "property": "optical response and colour of a metal", "method": {"name": "r²SCAN", "program": "dft", "known_error": "In our tests on 21 metals, its reflectance near 633 nm missed the measured one by 4 percentage points in the median, but by 19 to 28 in copper, TiN and AuAl₂, and in an earlier test by 38 in VN."}, "notes": ["The spectrum is that of independent particles, without local fields or spin–orbit coupling. The free electrons' damping isn't calculated, but taken as 0.1 eV. The transitions between bands are smeared by 0.1 eV, and their lifetimes, which would smooth peaks and dips, are left out.", "A reflectance is a flat surface's at normal incidence, and the colour is that of its mirror reflection in daylight. They and ε are means over polarisations. The film is free-standing and has that mean ε, and the sunlight is AM1.5G. The sphere is far smaller than the wavelength, and a value for a range is a mean over photon energy.", "The lowest plasmon is taken as the first energy at which ε₁ rises through zero with an ε₂ under 2, or under 5 if that zero is sharp. The strongest peak of energy loss can lie far higher. Over 8 eV ε₁ often grazes zero, so the plasmon can be many eV wide, and another zero could have counted. Its energy hasn't been tested against measurement."], "values": {"unscreened_plasma_energy_of_free_electrons_eV": 2.92, "least_unscreened_plasma_energy_over_polarisations_eV": 2.18, "polarisation_of_plasmon_and_onset": "along a", "lowest_plasmon_eV": 13.03, "interband_onset_eV": null, "reflectance_percent": {"450 nm": 48, "550 nm": 51, "633 nm": 51, "650 nm": 52}, "permittivity_at_633_nm": {"ε1": 0.07, "ε2": 18}, "interband_ε2": {"0.5 eV": 48, "0.75 eV": 30, "1 eV": 20, "1.25 eV": 20, "1.5 eV": 19, "2 eV": 17, "3 eV": 11, "5 eV": 5.8}, "colour_CIELAB": {"L*": 76, "a*": 0, "b*": 3, "C*": 3}, "sunlight_absorbed_by_an_opaque_piece_percent": 46, "daylight_through_a_10_nm_film_percent": 28, "width_of_hyperbolic_range_eV": 0.0, "absorption_of_a_small_sphere_in_water_um2_per_um3": {"400 to 700 nm": 18, "700 to 1350 nm": 6.9}, "mean_interband_ε2_from_800_to_2500_nm": 25}, "structure": {"cell": {"a": 3.439, "b": 25.271, "c": 4.92}, "sites": [["Y", "4c", 0, 0.1438, 0.25], ["Sc", "4c", 0, 0.7671, 0.25], ["Sc", "4c", 0, 0.9533, 0.25], ["Zn", "4c", 0, 0.3595, 0.25], ["Zn", "4c", 0, 0.544, 0.25]], "relaxed_in": "r²SCAN", "starting_structure": "a calculated one from the Alexandria database"}, "ground_state": {"method": "r²SCAN", "program": "dft", "energy_above_hull_meV_per_atom": 43, "magnetic_order": "none"}, "notes_on_the_results": {"notes": ["The free electrons' plasma energy is 2.92 eV (3.5 along a, 2.2 along b and 2.9 along c). The plasmon is given for light polarised along a, where the crystal conducts best. That polarisation's ε₁ first rises through zero at 1.01 eV, but with an ε₂ of 17 that is too damped to count as a plasmon. The lowest zero that is sharp, or has little loss, is the plasmon at 13.03 eV.", "For light polarised along a, the ε₂ of the transitions between bands is already over 1 at 0.3 eV, the lowest energy that is looked at, so no onset is given. A clear window, in which it stays under 1 just above the plasmon, is looked for only where the plasmon lies under 5 eV.", "At 633 nm, by axis, ε is −1.1 + 17i along a, 0.68 + 15i along b and 0.63 + 21i along c. Depending on the polarisation, it reflects 53% along a, 48% along b and 54% along c, a contrast of 6 points.", "The absorption of a small sphere of it in water has no strong, clear peak between 0.5 and 5 eV, but rises to 81 μm² per μm³ by 5 eV. The sphere's plasmon needs ε₁ near −3.5 and a small ε₂.", "From 1.02 eV to 1.79 eV, ε₁ is negative for one polarisation and positive for another, and that is the widest of several such stretches. But to count as hyperbolic it has to be larger in size than ε₂ in both, and no such range is 0.05 eV wide. Within that stretch it comes nearest at 1.24 eV, where ε is 5.7 + 19i along a, −4.8 + 22i along b and 0.49 + 21i along c."]}, "run_times": {"this_property": ["r²SCAN single point with independent-particle optics (10 atoms, 405 k-points, 150 bands, k·p interpolation between the k-points): 1.9 min on 4 vCPUs (AMD EPYC)."]}}